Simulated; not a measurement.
{"material": "an amorphous solid of 65.0% SiO₂, 5.0% B₂O₃, 17.6% Na₂O, 7.5% CaO, 4.9% MgO by moles", "nominal_atomic_percent": {"B": 3.36, "Ca": 2.52, "Mg": 1.65, "Na": 11.83, "O": 58.8, "Si": 21.84}, "how_its_cells_were_made": "The learned potential PET-MAD-S 1.6 cooled 6 melts of about 101 atoms (starting temperature 3900 to 4500 K) at 110 to 120 K/ps, with its pressure corrected to DFT's, to 45% of their starting temperature, and then to 300 K in a few ps. VASP, in r²SCAN+rVV10 without spin, then relaxed each glass's atoms and volume at 0 K. Springs kept the hot anions from pairing. So fast a quench leaves more disorder than a real glass has, and the composition may really crystallise or unmix.", "cell": "Number 6 of 6. One cell's values scatter about the glass's.", "atoms_in_the_cell": {"B": 3, "Ca": 2, "Mg": 2, "Na": 13, "O": 59, "Si": 22}, "structure": {"method": "A learned potential's quench, last relaxed in r²SCAN+rVV10 by our DFT code.", "cubic_cell_side_angstrom": 11.161, "positions_angstrom": {"B": [[2.54, 9.66, 7.87], [3.89, 8.17, 0.21], [3.44, 1.72, 1.98]], "Ca": [[3.76, 4.86, 0.15], [7.09, 10.12, 6.47]], "Mg": [[10.36, 10.35, 7.37], [9.97, 7.34, 6.56]], "Na": [[5.25, 8.51, 9.13], [2.51, 10.76, 3.36], [5.1, 1.12, 4.84], [9.81, 1.43, 9.49], [1.05, 3.7, 1.27], [9.04, 1.39, 1.44], [2.35, 1.6, 10.56], [10.33, 4.34, 4.69], [10.73, 9.7, 4.25], [4.83, 5.95, 6.46], [10.06, 9.67, 1.36], [7.06, 3.59, 5.79], [2.71, 3.78, 3.53]], "O": [[0.53, 7.51, 1.43], [5.79, 0.58, 0.46], [8.79, 10.97, 10.88], [6.83, 2.28, 9.72], [0.86, 7.01, 10.05], [7.52, 6.58, 0.33], [3.35, 0.4, 1.26], [2.69, 9.71, 6.5], [3.12, 2.06, 7.49], [8.71, 10.28, 8.27], [5.25, 9.93, 2.27], [0.41, 0.24, 2.84], [7.65, 6.59, 3.68], [2.97, 4.61, 7.07], [0.05, 0.95, 7.81], [7.41, 4.35, 8.12], [0.59, 3.53, 6.92], [2.28, 8.48, 8.51], [9.74, 7.83, 11.0], [6.07, 4.61, 10.52], [0.47, 3.06, 3.25], [4.46, 1.23, 9.45], [0.96, 6.16, 7.68], [5.0, 0.21, 6.94], [3.21, 2.81, 1.22], [9.4, 10.88, 5.72], [5.03, 3.75, 8.24], [9.51, 1.58, 3.78], [2.01, 7.49, 3.51], [3.65, 1.64, 3.29], [2.35, 5.58, 1.68], [9.65, 4.16, 9.32], [9.15, 8.72, 3.11], [3.02, 8.24, 1.29], [0.63, 1.4, 5.25], [3.01, 7.27, 5.8], [6.54, 10.85, 9.3], [4.4, 9.47, 11.03], [7.49, 8.71, 10.02], [8.54, 6.51, 9.04], [2.82, 10.79, 8.57], [0.3, 7.86, 5.42], [7.28, 1.28, 5.34], [1.31, 5.42, 5.2], [4.24, 7.09, 10.71], [5.13, 8.4, 6.84], [9.57, 2.36, 6.22], [5.67, 5.03, 4.6], [8.32, 4.07, 0.54], [10.5, 2.65, 0.13], [2.73, 3.74, 9.62], [4.14, 9.29, 4.46], [6.2, 5.06, 1.97], [10.86, 8.46, 8.01], [8.48, 8.15, 5.72], [9.48, 5.43, 6.84], [6.73, 9.07, 4.21], [5.21, 7.26, 3.05], [10.6, 5.33, 0.35]], "Si": [[3.39, 3.5, 8.22], [8.14, 8.13, 4.15], [7.05, 5.08, 0.61], [3.92, 0.72, 7.95], [5.34, 8.84, 3.45], [8.03, 10.24, 9.7], [1.59, 7.06, 4.99], [8.87, 1.16, 5.24], [0.06, 1.57, 3.66], [6.34, 3.73, 9.16], [3.85, 8.68, 5.96], [8.32, 7.4, 10.37], [9.8, 4.01, 10.95], [2.04, 7.11, 1.95], [11.02, 6.88, 0.13], [11.15, 2.01, 6.62], [8.87, 5.11, 8.25], [1.41, 4.91, 6.76], [0.93, 7.57, 8.53], [4.66, 10.66, 0.96], [6.17, 5.95, 3.41], [5.93, 0.96, 10.05]]}}, "density": {"method": "The volume that VASP's r²SCAN+rVV10 gave after the learned potential's quench.", "known_error": "It was 4% from the measured density (root mean square) in 45 oxide glasses and dense films.", "g_per_cm3": 2.41}, "thermal_conductivity": {"method": "Calculated by the harmonic theory of Allen and Feldman, in r²SCAN+rVV10 without spin, by our plane-wave PAW DFT code. That relaxed the cell's atoms again at its volume, to 0.003 eV/Å, and found its force constants by perturbation theory, at 500 eV and Γ. They were interpolated to 4×4×4 wavevectors, with the long-ranged forces of the Born charges. A mode's diffusivity sums its couplings to the others by the heat flux, and we gave that sum's delta function a Gaussian's standard deviation of 1.3 meV, which is four spacings of the lower half of the modes. The modes have Bose–Einstein statistics, and the structure is frozen at every temperature. Anharmonicity, the long free paths of sound waves, any electrons' heat and a film's interfaces are left out.", "known_error": "It usually reads low, and it failed its check on films. For about 55 bulk oxide glasses at room temperature, it gave a median 0.8 of the measured value, and 0.65 to 1.1 for eight in ten. About a quarter of those were measured as diffusivities, which we multiplied by our own heat capacities. For 19 oxide and nitride films the median was 0.8 too, but that range was 0.5 to 1.6, and it predicted the changes between one laboratory's films no better than assuming none. In–Zn and In–Ga–Zn oxides read 0.45 to 0.75, and no oxide of Hf or Zr could be checked. Other temperatures are nearly unchecked, and the cold values can be much lower still, as Si₃N₄'s was at 100 K.", "at_300_k_w_per_m_k": 0.798, "along_x_y_and_z_at_300_k_w_per_m_k": [0.755, 0.892, 0.746], "by_temperature_w_per_m_k": {"100 K": 0.449, "150 K": 0.594, "200 K": 0.687, "250 K": 0.751, "300 K": 0.798, "400 K": 0.862, "500 K": 0.901, "600 K": 0.928}}, "dielectric_response": {"method": "Perturbation theory in r²SCAN+rVV10 by our DFT code, on a shifted 2×2×2 mesh, with the ions' part from the harmonic modes at Γ. One soft mode can dominate that part in a cell.", "known_error": "These weren't themselves checked against measurements. In 356 oxide cells both constants were a median 2% above those of a method in VASP, whose static constant erred by about 25% against measured oxides. That one was 1.6 to 1.8 times too high for five of nine films with much La or Zr, and only 0.4 to 0.6 of the four highest measured constants, those of Nb₂O₅, SrTa₂O₆, LaLuO₃ and a bismuth borate.", "electronic_dielectric_constant": 2.29, "static_dielectric_constant": 6.42, "mean_born_charges_e": {"B": 2.02, "Ca": 2.31, "Mg": 1.93, "Na": 1.08, "O": -1.61, "Si": 3.03}}, "run_times": ["r²SCAN+rVV10 relaxation, perturbation theory with a field and Allen–Feldman sums in our DFT code (101 atoms): 500 s on 16 vCPUs (AMD EPYC)."]}